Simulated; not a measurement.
{"fragment": "MoOI3", "formula": "MoOI3", "face": "Mo(111)", "about": "Part of a network of reactions for the thermal atomic layer deposition of Mo on itself. The slab was cut from the crystal at rev-vdW-DF2's lattice (a = 3.149 Å), and is 9.7 Å thick, with its lowest 50% of atoms held. In rev-vdW-DF2 its surface energy is 8% above that of the lowest face that was tried, (110). In rev-vdW-DF2's tests of this slab with Cl, CO and an adatom, a finer k-mesh than the energies' moved an energy of adsorption by up to 0.03 eV (1.5%), a wider cell (where the site was the same) by 0.010 eV (0.6%), and more held layers by 0.06 eV (3.7%), where the percentages are of those energies' mean size.", "method": "Plane-wave PAW DFT. rev-vdW-DF2 made the structures and vibrations, from starts that learned potentials proposed, and r²SCAN+rVV10, optB88-vdW and RPBE are single points on those structures. optB88-vdW is close kin to rev-vdW-DF2, so their agreement shows little, and RPBE has no dispersion, so it binds large fragments too weakly. A star marks what is adsorbed. Each fragment is alone in its cell on a clean face, where a film that grows is crowded and rough. Energies are electronic, with no zero-point energy unless they say so. The slab is Mo84, with its lowest 42 atoms held, in a cell of 1.20 nm² by 25 Å, with a dipole correction. Its k-mesh is 2×2 shifted for structures and 3×3 shifted for energies, which are extrapolated from a Gaussian smearing of 0.2 eV. Each energy had a search for lower electronic states. rev-vdW-DF2's also tested for a magnet, and the other methods have spin only where it found one. Free molecules and solids were relaxed in rev-vdW-DF2 too, in cells and meshes of their own, and each method has one cutoff for them and the slab. Atoms count as bonded within 1.22 times the sum of their covalent radii plus 0.1 Å, and hollows of different stacking aren't told apart. Wavenumbers are with the slab held still, so by the reduced mass the stretch of a bond to one of its atoms is too low, by up to about half where that atom is much the lighter.", "search": "The learned potential PET-MAD relaxed 112 starts, which were made by docking it at random sites. Another learned potential relaxed 144 more starts. DFT relaxed 3 of the proposed structures.", "known_errors": ["Against 9 binding energies of H, O and small molecules on Ru, Rh and Ir, derived from measurements, the mean absolute error was 0.33 eV (29% of the mean size) in rev-vdW-DF2, 0.49 (43%) in r²SCAN+rVV10, 0.33 (29%) in optB88-vdW and 0.29 (25%) in RPBE. In rev-vdW-DF2, all of them were too strong. RPBE's error is mostly that of NH₃ and two alkanes, which it binds too weakly or not at all. In rev-vdW-DF2, 7 differences between them of over 0.2 eV (0.61 on average) were 25% off, and 100% had the right sign. So rev-vdW-DF2 missed our pass mark (0.2 eV and 25%, with differences under 50% off and 85% right in sign). Trends between faces are barely tested. No measured case had a halogen, a precursor or a large ligand, or was on Mo or a compound.", "In all 26 whole reactions that were checked against tabulated enthalpies (of metal halides, carbonyls and RuO₄), all four methods put the way from the gaseous precursor to the film too far uphill, by a mean 1.6 to 1.9 eV a molecule (47% to 57% of the mean size). Their spread doesn't show this error, and how it's shared among the steps is unknown.", "A random 75 early fragments were searched again, about three times as hard and from another seed. In rev-vdW-DF2 that found a state over 0.1 eV lower (3% of a mean formation energy) in 6 of them, by at most 0.8 eV. The larger ones among them had had about 50 to 65 starts on PET-MAD, where later ones have 112."], "first_starts_that_became_something_else_on_PET-MAD": {"MoOI* + 2 I*": 67, "MoOI2* + I*": 36, "MoO* + 3 I*": 9}, "outcome": "No minimum was found in which it stays whole. In rev-vdW-DF2 the lowest of its starts relaxed to MoOI* + 2 I*.", "doubts": ["Some of these results are doubtful; see the notes after them."], "notes_on_the_results": {"doubts": ["It has a pose in rev-vdW-DF2 that counts as broken, though its Mo–I distance is only 3.60 Å, so whether it stays whole depends on where a bond is taken to end."]}, "run_times": ["a search for a fragment's poses with the learned potential PET-MAD (89 atoms): 491 s on 16 vCPUs (Intel Xeon).", "relaxations with a learned potential, and not DFT (89 atoms): 22 s on one shared H100.", "rev-vdW-DF2 relaxation of a slab, 4 runs (84 to 89 atoms): 71 to 304 s each on 16 vCPUs (AMD EPYC, Intel Xeon).", "rev-vdW-DF2 single point on a slab, with a search for lower electronic states, 2 runs (84 atoms): 55 to 929 s each on 16 vCPUs (AMD EPYC, Intel Xeon).", "r²SCAN+rVV10 single point on a slab, with a search for lower electronic states (84 atoms): 183 s on 16 vCPUs (AMD EPYC).", "optB88-vdW single point on a slab, with a search for lower electronic states (84 atoms): 81 s on 16 vCPUs (Intel Xeon).", "RPBE single point on a slab, with a search for lower electronic states (84 atoms): 168 s on 16 vCPUs (Intel Xeon)."]}